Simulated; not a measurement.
{"step": "SiBrCH3* → CH3* + SiBr*", "face": "C49-TiSi₂(021)", "about": "Part of a network of reactions for the thermal atomic layer deposition of TiSi2 on itself. The slab was cut from the crystal at rev-vdW-DF2's lattice (a = 3.537, b = 13.585, c = 3.572 Å), and is 8.6 Å thick, with its lowest 56% of atoms held and Si outermost. In rev-vdW-DF2 it had the lowest surface energy, by only 0.1%, of 34 endings of 9 low-index faces that aren't polar, each in its smallest cell, at chemical potentials midway between those of the film's equilibria with its two neighbouring solids. In rev-vdW-DF2's tests of this slab with Cl, CO and an adatom, a finer k-mesh than the energies' moved an energy of adsorption by up to 0.010 eV (0.7%), a wider cell (where the site was the same) by 0.01 eV (0.8%), and more held layers by 0.04 eV (3.3%), where the percentages are of those energies' mean size. By rev-vdW-DF2's static energies this ending would take up more Si even at the film's Si-poor limit, so a lone fragment here binds to a face that would probably be partly covered. The solid TiSi2 of a cycle's reactions is the usual form, against which this one's static energy is -0.015 eV an atom in rev-vdW-DF2. The film is taken to be this form of the crystal, though it may grow in another, or be amorphous.", "method": "Plane-wave PAW DFT in our DFT code. rev-vdW-DF2 made the structures and vibrations, from starts that learned potentials proposed, and r²SCAN+rVV10, optB88-vdW and RPBE are single points on those structures. optB88-vdW is close kin to rev-vdW-DF2, so their agreement shows little, and RPBE has no dispersion, so it binds large fragments too weakly. A star marks what is adsorbed. Each fragment is alone in its cell on a clean face, where a film that grows is crowded and rough. Energies are electronic, with no zero-point energy unless they say so. The slab is Ti30Si60, with its lowest 50 atoms held, in a cell of 1.36 nm² by 25 Å, with a dipole correction. Its k-mesh is 2×2 shifted for structures and 3×3 for energies, which are extrapolated from a Gaussian smearing of 0.2 eV. Each energy had a search for lower electronic states. rev-vdW-DF2's also tested for a magnet, and the other methods have spin only where it found one. Wavenumbers are with the slab held still, so by the reduced mass the stretch of a bond to one of its atoms is too low, by up to about half where that atom is much the lighter. Reactants and products are each at their lowest found, and apart, from runs that aren't among those timed here. Atoms count as bonded within 1.22 times the sum of their covalent radii plus 0.1 Å, and hollows of different stacking aren't told apart.", "search": "The learned potential PET-MAD began 18 scans and 40 guesses with the bonds half made, and refined the lowest, which it also tried at 24 other places. Another learned potential climbed from 32 copies of the lowest tops. DFT tried 2 of the lowest paths, and a lower one may exist. Moves between sites and conformers are taken to be faster than the step. One calculator jumped between all these structures, which is the likely cause of any warning on its trajectory's energy.", "known_errors": ["Against 15 barriers of small molecules on Ru, Rh, Ir and NiAl, derived from measurements (three are those of functionals that match molecular beams, one of them RPBE), the mean absolute error was 0.41 eV (46% of the mean size) in rev-vdW-DF2, 0.50 (55%) in r²SCAN+rVV10, 0.35 (39%) in optB88-vdW and 0.16 (18%) in RPBE. On average rev-vdW-DF2 put the 7 from the gas 0.56 eV (77%) too low, the 5 splittings on the surface 0.29 eV (31%) too low and the 3 recombinations 0.28 eV (22%) too high. In rev-vdW-DF2, 29 differences between them of over 0.2 eV (0.87 on average) were 58% off, and 86% had the right sign. So rev-vdW-DF2 missed our pass mark (0.2 eV and 25%, with differences under 50% off and 85% right in sign). RPBE met it. Trends between faces are barely tested. No measured case had a halogen, a precursor or a large ligand, or was on Mo or a silicide.", "A random 162 steps were searched again on PET-MAD alone, about three times as hard and from another seed. In rev-vdW-DF2 its top was over 0.1 eV lower (about 14% of a typical barrier) in 24, and that much higher in 11. Only 10 of the lower ones were converged saddles that lead to the products, and those were at most 0.5 eV lower.", "As a test of the program alone, VASP made r²SCAN+rVV10 single points on the same structures for 1099 steps of smaller fragments without spin. Its barriers differed from our DFT code's by a mean 0.004 eV (0.6% of their mean size), and by at most 0.03."], "outcome": "The top is a saddle that was converged on DFT's forces, with a negative curvature along its mode. DFT relaxations from its two sides gave the structures before and after it. Those could stop at 0.05 eV/Å, so either may be a shelf and no true minimum.", "top_above_the_reactants_eV": {"r²SCAN+rVV10": 1.33, "optB88-vdW": 1.37, "RPBE": 1.38}, "reaction_energy_eV": {"rev-vdW-DF2": -0.45, "r²SCAN+rVV10": -0.49, "optB88-vdW": -0.34, "RPBE": -0.33, "range": "0.16 eV, 40% of their mean size (0.15 eV without RPBE)", "signs": "agree"}, "rates": {"about": "By transition-state theory, at kT/h over the highest in free energy of the top and the two sides, with no tunnelling, diffusion or count of equivalent paths. Where two fragments meet, a constant is per site, and is to be multiplied by both coverages. The adsorbate's atoms vibrate harmonically on a rigid slab, with imaginary modes and those under 50 cm⁻¹ raised to that, which understates the entropy of what is loosely bound.", "°C": [200, 300, 400], "forward": {"rev-vdW-DF2_zero_point_change_to_the_top_eV": -0.06, "rev-vdW-DF2_prefactor_over_the_top_at_300_°C_per_s": "4.4e+12", "log10_rate_constant_per_s": {"rev-vdW-DF2": [-0.2, 2.1, 3.7], "r²SCAN+rVV10": [-0.9, 1.5, 3.2], "optB88-vdW": [-1.4, 1.1, 2.9], "RPBE": [-1.4, 1.1, 2.8], "range": [1.2, 1.0, 0.9], "range_without_RPBE": [1.2, 1.0, 0.8]}}, "backward": {"rev-vdW-DF2_zero_point_change_to_the_top_eV": -0.04, "rev-vdW-DF2_prefactor_over_the_top_at_300_°C_per_s": "8.0e+12", "log10_rate_constant_per_s": {"rev-vdW-DF2": [-5.0, -1.9, 0.4], "r²SCAN+rVV10": [-6.1, -2.8, -0.4], "optB88-vdW": [-5.0, -1.8, 0.4], "RPBE": [-5.0, -1.8, 0.4], "range": [1.1, 1.0, 0.8], "range_without_RPBE": [1.1, 1.0, 0.8]}}}, "in_rev-vdW-DF2": {"apart": {"SiBrCH3*": "Si to 2 Si", "CH3*": "C to 1 Si; H to 1 Ti", "SiBr*": "Si to 4 Si and 2 Ti"}, "along_the_path": {"before": {"eV_against_the_top_on_the_structures_mesh": -0.97, "parting_C1–Si5_Å": 1.9, "bonded": "Si to 2 Si and 1 Ti; Br to 1 Si"}, "top": {"eV_against_the_top_on_the_structures_mesh": 0.0, "parting_C1–Si5_Å": 2.13, "bonded": "C to 1 Si; Si to 2 Si and 1 Ti"}, "after": {"eV_against_the_top_on_the_structures_mesh": -1.51, "parting_C1–Si5_Å": 4.01, "bonded": "C to 1 Si; Si to 2 Si and 1 Ti"}}, "at_the_top": {"bonds_to_the_slab_Å": {"C1–Si(s)": [2.25], "Si5–Si(s)": [2.39, 2.54], "Si5–Ti(s)": [2.48]}, "own_bonds_Å": {"C1–H2": 1.11, "C1–H3": 1.1, "C1–H4": 1.1, "C1–Si5": 2.13, "Si5–Br6": 2.27}, "bader_charge_e": -0.38, "bader_charges_e": {"C1": -0.74, "H2": 0.06, "H3": 0.06, "H4": 0.07, "Si5": 0.79, "Br6": -0.62}, "work_function_eV": {"clean": 4.95, "with_it": 4.7}, "d_band_centre_of_the_bonded_atoms_when_clean_eV": 1.01, "largest_move_of_a_slab_atom_Å": 0.28, "wavenumbers_cm-1": "233i 37 54 90 118 150 206 245 360 430 572 675 1192 1351 1357 2835 2936 3020", "structure_Å": "C1 0.00 0.00 1.67; H2 1.06 -0.21 1.41; H3 0.01 1.05 2.02; H4 -0.20 -0.70 2.50; Si5 -2.01 -0.03 0.98; Br6 -2.97 -0.25 3.03; Si(s) -0.02 -0.63 -0.49; Ti(s) -2.52 -0.77 -1.33; Si(s) -2.64 1.92 -0.24"}}, "run_times": ["a search for a fragment's poses with the learned potential PET-MAD (96 atoms): 644 s on 16 vCPUs (Intel Xeon).", "a search for a step's saddles with the learned potential PET-MAD (96 atoms): 1,842 s on 16 vCPUs (Intel Xeon).", "rev-vdW-DF2 search for a saddle and its ends in our DFT code, with the learned potential PET-MAD choosing the steps (96 atoms): 1,712 s on 16 vCPUs (Intel Xeon).", "rev-vdW-DF2 relaxation of a slab in our DFT code (90 atoms): 52 s on 16 vCPUs (Intel Xeon).", "rev-vdW-DF2 single point on a slab in our DFT code, with a search for lower electronic states, 3 runs (90 to 96 atoms): 31 to 845 s each on 16 vCPUs (AMD EPYC, Intel Xeon).", "r²SCAN+rVV10 single point on a slab in our DFT code, with a search for lower electronic states, 2 runs (90 to 96 atoms): 119 to 525 s each on 16 vCPUs (AMD EPYC, Intel Xeon).", "optB88-vdW single point on a slab in our DFT code, with a search for lower electronic states, 2 runs (90 to 96 atoms): 33 to 100 s each on 16 vCPUs (AMD EPYC, Intel Xeon).", "RPBE single point on a slab in our DFT code, with a search for lower electronic states, 2 runs (90 to 96 atoms): 44 to 93 s each on 16 vCPUs (AMD EPYC, Intel Xeon).", "searches for saddles and their ends with a learned potential, and not DFT (96 atoms): 33 s on one shared H100.", "rev-vdW-DF2 force constants of an adsorbate by finite differences in our DFT code (96 atoms): 1,488 s on 16 vCPUs (Intel Xeon)."]}